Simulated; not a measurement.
{"formula": "C11H8BrN3O", "space_group": "P-1", "property": "band gap", "method": {"name": "HSE06, without phonons or spin–orbit coupling, but for the values that name the coupling", "program": "dft", "known_error": ""}, "notes": ["HSE06's band edges were sought on its k-mesh, at points where the ground state's bands lie at or near their edges, and where its own levels pointed to a narrower gap. So a place that symmetry doesn't fix is usually taken from those bands, and is only rough.", "Coordinates of k are in the reciprocal axes of the conventional cell."], "values": {"band_gap_eV": 3.1, "gap_type": "indirect", "valence_top_at": "zone-boundary point k = (0, 0.5, −0.5)", "conduction_bottom_at": "zone-boundary point k = (0, 0.5, 0)", "least_direct_gap_eV": 3.17, "least_direct_gap_at": "near k = (0.13, −0.48, 0.2)", "band_gap_with_spin_orbit_eV": 3.1}, "structure": {"cell": {"a": 5.802, "b": 7.176, "c": 13.268, "alpha": 101.83, "beta": 96.92, "gamma": 110.95}, "sites": [["C", "2i", 0.0274, 0.297, 0.1391], ["C", "2i", 0.0542, 0.8106, 0.2954], ["C", "2i", 0.0674, 0.2552, 0.5435], ["C", "2i", 0.1203, 0.8072, 0.3991], ["C", "2i", 0.1893, 0.7469, 0.7306], ["C", "2i", 0.1919, 0.7313, 0.929], ["C", "2i", 0.2022, 0.7598, 0.6202], ["C", "2i", 0.1973, 0.2486, 0.7508], ["C", "2i", 0.3197, 0.3119, 0.591], ["C", "2i", 0.385, 0.3088, 0.6943], ["C", "2i", 0.4081, 0.7727, 0.7985], ["H", "2i", 0.1625, 0.2798, 0.4002], ["H", "2i", 0.2035, 0.3251, 0.1123], ["H", "2i", 0.201, 0.8626, 0.2521], ["H", "2i", 0.1908, 0.7261, 1.0101], ["H", "2i", 0.3166, 0.858, 0.4356], ["H", "2i", 0.4648, 0.3553, 0.546], ["H", "2i", 0.4188, 0.6451, 0.2699], ["H", "2i", 0.4182, 0.2025, 0.2297], ["O", "2i", 0.3999, 0.7857, 0.5892], ["N", "2i", 0.0176, 0.2602, 0.4385], ["N", "2i", 0.0292, 0.2889, 0.2386], ["N", "2i", 0.41, 0.7655, 0.8981], ["Br", "2i", 0.2926, 0.2462, 0.8925]], "relaxed_in": "r²SCAN+rVV10", "starting_structure": "a measured one from the Crystallography Open Database"}, "ground_state": {"method": "r²SCAN+rVV10", "program": "dft", "energy_above_hull_meV_per_atom": 286, "band_gap_eV": 2.33, "magnetic_order": "none"}, "notes_on_the_results": {"notes": ["At their nearest, the two edges' k-points lie 0.25 Å⁻¹ apart.", "Spin–orbit coupling doesn't change the gap in r²SCAN on this structure, and so is taken not to change HSE06's."]}, "run_times": {"this_property": ["HSE06 single point with band energies (48 atoms, 24 k-points, bands at 5 k-points): 35 s on 32 vCPUs (Intel Xeon).", "r²SCAN single point, 2 runs (48 atoms): 5 s (24 k-points) and 13 s (96 k-points) on 16 vCPUs (AMD EPYC).", "r²SCAN single point with band energies, 3 runs (48 atoms, 24 k-points): from 11 s (bands at 59 k-points) to 20 s (bands at 88 k-points) on 16 vCPUs (AMD EPYC), summing to 42 s.", "r²SCAN+SOC single point with band energies (48 atoms, 24 k-points, with a search for the band edges over many further k-points): 26 s on 16 vCPUs (AMD EPYC).", "Together these used 42 vCPU-minutes.", "Of these, the runs added for a study of the band edges with spin–orbit coupling (methods run: r²SCAN, r²SCAN+SOC) used 23 vCPU-minutes.", "A calculation may also rest on runs that weren't added for it."]}}